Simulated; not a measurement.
{"formula": "BaSe", "space_group": "Fm-3m", "property": "the electronic and static permittivities, Born charges and optical vibrations at Γ", "method": {"name": "the dielectric response, starting from the crystal as relaxed in r²SCAN0", "program": "our DFT code", "run_in": "r²SCAN0", "as_run": ["Our DFT code calculated the response to a field and the vibrations at Γ by perturbation theory in r²SCAN0, for the relaxed crystal."], "by_quantity": ["birefringence: r²SCAN0, of the electrons alone, at long wavelengths; in size", "refractive index: r²SCAN0, of the electrons alone, at long wavelengths"], "in_general": "Perturbation theory gives the electronic permittivity and, except in most magnets, the Born charges. Where it can't take the ground state's functional, another stands in. Harmonic vibrations give the ions' part. Against measurements, r²SCAN's electronic permittivity was typically 5% off (HSE06's 2%), at worst 31% high or 66% low, and the top frequency 3%. Across 120 crystals, r²SCAN's static permittivity was typically 4% off below 20, and 21% above. Our DFT code gives the electrons' response and force constants. A repeat uses VASP. Our own scripts take slopes where runs give only forces or Berry phases, impose symmetry and sum rules, find the modes, and apply Gonze and Lee's formulas."}, "notes": ["Our DFT code calculated the response to a field and the vibrations at Γ by perturbation theory in r²SCAN0, for the relaxed crystal."], "values": {"electronic_permittivity": 4.4, "static_permittivity": 11.4, "refractive_index": 2.098, "birefringence": 0, "lowest_optical_vibration_at_Γ_in_cm⁻¹": 109, "highest_vibration_at_Γ_without_the_longitudinal_shift_in_cm⁻¹": 109, "highest_vibration_at_Γ_with_the_longitudinal_shift_in_cm⁻¹": 176}, "structure": {"cell": {"a": 6.637}, "sites": [["Ba", "4a", 0, 0, 0], ["Se", "4b", 0.5, 0.5, 0.5]], "relaxed_in": "r²SCAN0", "starting_structure": "a measured one from the Crystallography Open Database"}, "notes_on_the_results": {"notes": ["Electronic permittivity ε∞, with the ions held: 4.40. Well below the gap and above the vibrations, the mean gives a refractive index of 2.098.", "Born charges in e, as means over directions: Ba +2.49, Se −2.49.", "Static permittivity, with the ions free and the cell held: 11.4. The ions' part comes from the vibration at 109 cm⁻¹, whose kinetic energy is 63% Se and 37% Ba.", "Optical vibrations at Γ, without the longitudinal shift, in cm⁻¹: 109* (×3). Those marked * are infrared-active. With the field that a long polar wave brings, the highest frequency in any direction is 176 cm⁻¹."]}, "run_times": {"this_calculation": ["Our DFT code, r²SCAN0 DFPT Γ-point phonons with their ground state (2 atoms, 6×6×6 k-mesh): 30 s on 16 vCPUs (Intel Xeon).", "Our DFT code, r²SCAN0 single point (2 atoms, 4×4×4 k-mesh): 31 s on 16 vCPUs (Intel Xeon).", "Our DFT code, r²SCAN0 DFPT permittivity and Born charges with their ground state, 2 runs (2 atoms): 10 s (4×4×4 k-mesh) and 65 s (6×6×6 k-mesh) on 16 vCPUs (Intel Xeon).", "Together these used 36 vCPU-minutes."]}}